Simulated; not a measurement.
{"material": "LaPd₅ on GaAs(001)", "family": "metallic compounds on III–V and II–VI semiconductors", "design": {"semiconductor": "GaAs", "face": "(001)", "contact": "LaPd5"}, "name": "LaPd₅ on GaAs(001)", "semiconductor": "GaAs", "semiconductor_face": "(001)", "contact": "LaPd5", "contact_structure": "relaxed from COD 1522597", "contact_space_group": "P6/mmm", "spin": "none, so any magnetic order is left out", "terminating_element": null, "segregated_element": null, "method": "Periodic cells of alternating semiconductor and contact, each with two interfaces and its own orientation of the contact, which takes the strain. The learned potential PET-MAD chose each cell's endings and arrangement. Our DFT code then relaxed all but the semiconductor's middle in r²SCAN (PAW, 480 eV). A barrier joins r²SCAN's Fermi level to the bulk's HSE06 band edges through the electrostatic potential in that middle, with spin–orbit coupling in the valence edge. It and the interface energy are means of the cell's two interfaces. The interface energy is against the bulk semiconductor and the strained contact, whose strain energy is the learned potential's, at the chemical potentials given, which are in the middle of any range that is left free, and against the pure element for any added atoms. That with no reservoir has each cell at the potentials that favour it least, of those that the two crystals allow. A relaxation has settled once its forces are under 0.12 eV/Å and the next step promises under 0.03 eV, or once they are under 0.35 eV/Å and two steps have gained under 0.03 eV.", "check_against_measurements": {"summary": "This method failed its comparison with measurements on such contacts. Against 47 published barriers of cleanly laid contacts on III–V crystals, nearly all pure metals and two on an antimony-covered face, it was 0.30 eV off (root mean square), and 0.19 eV too low on average. The difference between two contacts on one crystal was 0.22 eV off, which is worse than the 0.17 eV of predicting none, though the difference between two semiconductors under one metal did beat that. These compounds, the ordered alloys and interface energies are unchecked. So these values are this method's, and aren't known to be a real contact's.", "properties": {}}, "notes": ["arsenic's chemical potential is against its layers as r²SCAN relaxed them, which lie much further apart than in grey arsenic", "every interface is clean and at 0 K; the search lets the outer 3 to 4 Å of each crystal mix, which for a reactive metal can take up most or all of the contact, as that may be only 11 Å thick", "the search is short and can miss the lowest arrangement, and the barriers have no image lowering or band bending", "the k-mesh is shifted to leave out the zone's centre, so states at a band's very edge aren't sampled; a negative barrier means that the Fermi level lies in the band, and its size is rough", "VASP supplied the band edges' small steps from the k-mesh to the true extrema, and the spin–orbit shift"], "caution": "Some of these results are doubtful; see the notes after them.", "electron_barrier_eV": 0.79, "hole_barrier_eV": 0.44, "hse06_band_gap_eV": 1.23, "interface_energy_J_per_m2": -0.08, "interface_energy_with_no_reservoir_J_per_m2": 0.75, "values_are": "means over the cells", "cells_without_a_result": 0, "barrier_standard_error_eV": 0.08, "barrier_standard_error_is": "from the 0.14 eV by which such a contact's cells usually scatter", "chemical_potentials_against_the_elements_eV": {"Ga": -0.45, "As": -0.45, "La": -1.82, "Pd": -0.36}, "cells": [{"contact_face": "(11-20)", "contact_strains_percent": [0.3, -3.1], "area_angstrom2": 80.4, "formula": "As45Ga44La13Pd52", "electron_barrier_eV": 0.75, "hole_barrier_eV": 0.48, "interface_energy_J_per_m2": -0.09, "rough_electron_barriers_at_the_semiconductors_upper_and_lower_faces_from_the_field_in_its_middle_eV": [0.86, 0.63], "k_mesh": [4, 4, 1], "largest_force_eV_per_angstrom": 0.085, "relaxation_settled": true, "thickest_mixed_layer_angstrom": 3.5, "contact_atoms": 65, "contact_atoms_over_3.6_angstrom_from_the_semiconductors": 30, "structure_from_the_learned_potential": {"lattice_angstrom": [[4.01, 8.019, 0.0], [-8.019, 4.01, 0.0], [-0.218, -1.865, 39.8]], "species": ["La", "Pd", "La", "Pd", "Pd", "Pd", "Pd", "Pd", "As", "As", "As", "Pd", "La", "Pd", "La", "As", "Pd", "Pd", "La", "As", "Pd", "Pd", "Ga", "Ga", "Ga", "Ga", "Ga", "As", "As", "As", "As", "As", "Ga", "Ga", "Ga", "Ga", "Ga", "As", "As", "As", "As", "As", "Ga", "Ga", "Ga", "Ga", "Ga", "As", "As", "As", "As", "As", "Ga", "Ga", "Ga", "Ga", "Ga", "As", "As", "As", "As", "As", "Ga", "Ga", "Ga", "Ga", "Ga", "As", "As", "As", "As", "As", "Ga", "Ga", "Ga", "Ga", "Ga", "As", "As", "As", "As", "As", "Ga", "Ga", "Ga", "Ga", "Ga", "As", "As", "As", "As", "As", "Ga", "Ga", "Ga", "Ga", "Ga", "As", "As", "As", "As", "As", "Ga", "Pd", "Pd", "Pd", "La", "Pd", "Pd", "Ga", "La", "Pd", "Ga", "Ga", "Pd", "Pd", "Pd", "Pd", "Pd", "Pd", "Pd", "Pd", "Pd", "Pd", "La", "La", "Pd", "Pd", "Pd", "Pd", "Pd", "Pd", "La", "La", "Pd", "Pd", "Pd", "Pd", "Pd", "Pd", "Pd", "Pd", "Pd", "Pd", "La", "La", "Pd", "Pd", "Pd", "Pd", "Pd", "Pd", "Pd", "Pd"], "cartesian_positions_angstrom": [[-1.372, 5.774, -15.156], [1.265, 4.321, -15.228], [-3.402, 1.711, -15.097], [-2.074, 10.957, -14.984], [-0.74, 0.378, -14.894], [-6.464, 5.694, -14.796], [-4.456, 9.67, -14.734], [-4.02, 6.928, -14.566], [1.517, 6.885, -13.794], [-4.476, 4.554, -13.773], [-2.45, 8.617, -13.571], [-0.565, 2.936, -13.543], [-5.928, 8.05, -12.506], [2.053, 8.94, -12.357], [-3.219, 11.584, -12.375], [-1.409, 4.852, -12.182], [-3.74, 3.026, -11.764], [-3.735, 5.97, -11.752], [-0.365, 7.662, -11.463], [-0.008, 2.213, -11.104], [-3.352, 8.864, -11.066], [0.15, 4.732, -10.243], [2.5, 6.032, -10.102], [-1.472, 10.249, -10.081], [-5.522, 5.929, -10.029], [-2.264, 2.046, -9.968], [-2.343, 5.84, -9.756], [-1.939, 8.068, -8.623], [1.976, 7.993, -8.612], [-6.004, 7.962, -8.604], [-5.976, 4.037, -8.521], [-2.069, 3.912, -8.352], [3.983, 8.055, -7.162], [-3.975, 8.1, -7.153], [0.029, 7.962, -7.101], [0.048, 3.974, -7.074], [-4.071, 4.011, -6.973], [-4.016, 1.958, -5.658], [-4.012, 6.08, -5.684], [-4.007, 10.069, -5.707], [0.004, 1.98, -5.668], [0.006, 5.984, -5.672], [2.005, 6.015, -4.253], [-2.005, 2.005, -4.253], [-2.005, 6.015, -4.253], [-2.005, 10.024, -4.253], [-6.015, 6.015, -4.253], [2.005, 8.019, -2.835], [-2.005, 4.01, -2.835], [-2.005, 8.019, -2.835], [-6.015, 4.01, -2.835], [2.005, 4.01, -2.835], [-4.01, 8.019, -1.418], [4.01, 8.019, -1.418], [0.0, 4.01, -1.418], [0.0, 8.019, -1.418], [-4.01, 4.01, -1.418], [-4.01, 10.024, 0.0], [0.0, 2.005, 0.0], [0.0, 6.015, 0.0], [-4.01, 2.005, 0.0], [-4.01, 6.015, 0.0], [-2.005, 6.015, 1.418], [-2.005, 10.024, 1.418], [-6.015, 6.015, 1.418], [2.005, 6.015, 1.418], [-2.005, 2.005, 1.418], [-2.005, 8.019, 2.835], [-6.015, 4.01, 2.835], [2.005, 4.01, 2.835], [2.005, 8.019, 2.835], [-2.005, 4.01, 2.835], [0.0, 4.01, 4.253], [0.0, 8.019, 4.253], [-4.01, 4.01, 4.253], [-4.01, 8.019, 4.253], [0.0, 0.0, 4.253], [-0.002, 6.019, 5.663], [-4.029, 2.009, 5.662], [-4.017, 6.021, 5.688], [-4.019, 10.022, 5.676], [0.03, 1.992, 5.658], [-1.993, 1.983, 7.025], [-1.998, 6.064, 7.095], [1.989, 5.992, 7.1], [-2.021, 10.048, 7.108], [-6.014, 6.006, 7.14], [-1.946, 3.99, 8.393], [1.956, 8.019, 8.472], [-1.984, 8.069, 8.547], [1.978, 4.009, 8.559], [-6.024, 4.0, 8.584], [-3.873, 3.866, 9.845], [-4.008, 8.05, 9.941], [3.89, 8.011, 9.954], [-0.057, 3.999, 9.969], [0.02, 8.109, 10.003], [-3.762, 5.925, 11.206], [-0.204, 6.054, 11.391], [-4.188, 10.035, 11.426], [-0.302, 2.016, 11.466], [-3.698, 2.058, 11.516], [-6.008, 5.251, 11.859], [-1.936, 10.576, 12.397], [1.734, 5.101, 12.531], [-2.092, 6.601, 12.89], [1.042, 7.741, 13.81], [0.918, 2.546, 13.805], [-4.405, 5.185, 13.817], [-4.758, 7.642, 13.871], [-1.74, 3.808, 13.849], [-4.215, 10.157, 14.002], [-1.954, 8.812, 14.14], [-6.615, 4.064, 14.221], [-4.744, 2.773, 15.115], [-0.558, 0.659, 15.376], [1.677, 4.788, 15.36], [-3.025, 7.01, 15.471], [-0.682, 5.813, 16.158], [-0.314, 3.168, 16.406], [-0.951, 8.46, 16.494], [-3.064, 4.504, 16.498], [-2.654, 1.837, 16.458], [1.636, 7.167, 16.68], [-5.706, 5.907, 16.834], [-3.647, 9.847, 16.95], [1.088, 4.889, 18.061], [-0.778, 0.931, 18.095], [-2.404, 6.707, 18.104], [-4.638, 2.767, 17.951], [-4.289, 5.129, 19.339], [-2.301, 9.137, 19.428], [-1.645, 3.832, 19.287], [0.318, 7.862, 19.367], [-4.669, 7.834, 19.13], [-6.683, 3.818, 19.278], [1.009, 2.493, 19.45], [2.942, 6.522, 19.394], [-2.82, 6.887, 20.825], [-4.713, 2.837, 20.744], [1.466, 4.769, 20.796], [-0.57, 0.764, 20.816], [-0.302, 3.149, 22.06], [1.671, 7.166, 22.068], [-5.603, 5.779, 22.075], [-3.688, 9.868, 22.096], [-0.671, 5.842, 22.003], [-2.671, 1.806, 22.042], [-2.983, 4.473, 22.044], [-1.061, 8.514, 22.142], [1.337, 4.885, 23.488], [-0.727, 0.808, 23.525], [-2.686, 6.733, 23.55], [-4.624, 2.845, 23.497]]}, "structure_relaxed_in_r2scan": {"lattice_angstrom": [[4.01, 8.019, 0.0], [-8.019, 4.01, 0.0], [-0.223, -1.834, 39.85]], "species": ["La", "Pd", "La", "Pd", "Pd", "Pd", "Pd", "Pd", "As", "As", "As", "Pd", "La", "Pd", "La", "As", "Pd", "Pd", "La", "As", "Pd", "Pd", "Ga", "Ga", "Ga", "Ga", "Ga", "As", "As", "As", "As", "As", "Ga", "Ga", "Ga", "Ga", "Ga", "As", "As", "As", "As", "As", "Ga", "Ga", "Ga", "Ga", "Ga", "As", "As", "As", "As", "As", "Ga", "Ga", "Ga", "Ga", "Ga", "As", "As", "As", "As", "As", "Ga", "Ga", "Ga", "Ga", "Ga", "As", "As", "As", "As", "As", "Ga", "Ga", "Ga", "Ga", "Ga", "As", "As", "As", "As", "As", "Ga", "Ga", "Ga", "Ga", "Ga", "As", "As", "As", "As", "As", "Ga", "Ga", "Ga", "Ga", "Ga", "As", "As", "As", "As", "As", "Ga", "Pd", "Pd", "Pd", "La", "Pd", "Pd", "Ga", "La", "Pd", "Ga", "Ga", "Pd", "Pd", "Pd", "Pd", "Pd", "Pd", "Pd", "Pd", "Pd", "Pd", "La", "La", "Pd", "Pd", "Pd", "Pd", "Pd", "Pd", "La", "La", "Pd", "Pd", "Pd", "Pd", "Pd", "Pd", "Pd", "Pd", "Pd", "Pd", "La", "La", "Pd", "Pd", "Pd", "Pd", "Pd", "Pd", "Pd", "Pd"], "cartesian_positions_angstrom": [[-1.332, 5.73, -15.209], [1.265, 4.284, -15.265], [-3.32, 1.773, -15.145], [-2.039, 10.908, -15.003], [-0.706, 0.362, -14.916], [-6.434, 5.667, -14.846], [-4.469, 9.648, -14.727], [-3.992, 6.904, -14.556], [1.543, 6.916, -13.833], [-4.434, 4.535, -13.805], [-2.458, 8.629, -13.633], [-0.545, 2.912, -13.586], [-5.978, 8.05, -12.529], [2.079, 8.904, -12.343], [-3.124, 11.672, -12.394], [-1.496, 4.816, -12.157], [-3.634, 3.066, -11.683], [-3.842, 5.956, -11.702], [-0.38, 7.653, -11.57], [-0.053, 2.181, -11.086], [-3.344, 8.916, -11.152], [0.215, 4.766, -10.315], [2.541, 6.032, -10.078], [-1.423, 10.234, -10.082], [-5.597, 5.953, -9.972], [-2.238, 2.038, -9.897], [-2.344, 5.841, -9.772], [-1.931, 8.062, -8.645], [1.985, 7.972, -8.573], [-6.048, 7.976, -8.557], [-5.98, 4.006, -8.503], [-2.077, 3.928, -8.321], [3.993, 8.043, -7.144], [-3.972, 8.11, -7.166], [0.024, 7.963, -7.104], [0.031, 3.979, -7.048], [-4.071, 4.01, -6.958], [-4.021, 1.955, -5.65], [-4.016, 6.088, -5.684], [-4.005, 10.061, -5.693], [0.001, 1.977, -5.658], [-0.001, 5.993, -5.659], [2.005, 6.015, -4.253], [-2.005, 2.005, -4.253], [-2.005, 6.015, -4.253], [-2.005, 10.024, -4.253], [-6.015, 6.015, -4.253], [2.005, 8.019, -2.835], [-2.005, 4.01, -2.835], [-2.005, 8.019, -2.835], [-6.015, 4.01, -2.835], [2.005, 4.01, -2.835], [-4.01, 8.019, -1.418], [4.01, 8.019, -1.418], [0.0, 4.01, -1.418], [0.0, 8.019, -1.418], [-4.01, 4.01, -1.418], [-4.01, 10.024, 0.0], [0.0, 2.005, 0.0], [0.0, 6.015, 0.0], [-4.01, 2.005, 0.0], [-4.01, 6.015, 0.0], [-2.005, 6.015, 1.418], [-2.005, 10.024, 1.418], [-6.015, 6.015, 1.418], [2.005, 6.015, 1.418], [-2.005, 2.005, 1.418], [-2.005, 8.019, 2.835], [-6.015, 4.01, 2.835], [2.005, 4.01, 2.835], [2.005, 8.019, 2.835], [-2.005, 4.01, 2.835], [0.0, 4.01, 4.253], [0.0, 8.019, 4.253], [-4.01, 4.01, 4.253], [-4.01, 8.019, 4.253], [0.0, 0.0, 4.253], [-0.005, 6.019, 5.658], [-4.03, 2.009, 5.655], [-4.018, 6.023, 5.688], [-4.024, 10.024, 5.672], [0.03, 1.992, 5.657], [-1.996, 1.979, 7.014], [-1.998, 6.058, 7.089], [1.983, 6.009, 7.091], [-2.022, 10.047, 7.092], [-6.016, 6.0, 7.138], [-1.941, 3.982, 8.384], [1.941, 8.034, 8.472], [-1.975, 8.068, 8.527], [1.968, 4.024, 8.535], [-6.035, 3.988, 8.57], [-3.879, 3.843, 9.823], [-4.005, 8.065, 9.892], [3.884, 8.018, 9.948], [-0.055, 4.018, 9.968], [0.006, 8.115, 10.024], [-3.8, 5.932, 11.11], [-0.237, 6.06, 11.4], [-4.226, 10.024, 11.367], [-0.268, 2.024, 11.445], [-3.692, 2.076, 11.523], [-5.983, 5.327, 11.914], [-1.965, 10.527, 12.344], [1.708, 5.049, 12.526], [-2.196, 6.67, 12.816], [0.986, 7.705, 13.869], [0.957, 2.532, 13.866], [-4.405, 5.187, 13.913], [-4.734, 7.669, 13.93], [-1.689, 3.883, 13.807], [-4.252, 10.183, 13.923], [-1.987, 8.84, 14.167], [-6.607, 4.009, 14.212], [-4.714, 2.753, 15.114], [-0.542, 0.62, 15.39], [1.655, 4.826, 15.358], [-2.947, 6.972, 15.456], [-0.664, 5.792, 16.26], [-0.3, 3.152, 16.395], [-0.932, 8.45, 16.488], [-3.044, 4.483, 16.517], [-2.63, 1.831, 16.442], [1.633, 7.17, 16.741], [-5.698, 5.879, 16.858], [-3.616, 9.866, 16.952], [1.121, 4.854, 18.064], [-0.757, 0.942, 18.086], [-2.433, 6.73, 18.089], [-4.614, 2.75, 17.956], [-4.272, 5.119, 19.342], [-2.295, 9.136, 19.438], [-1.631, 3.801, 19.316], [0.329, 7.884, 19.442], [-4.657, 7.835, 19.101], [-6.679, 3.805, 19.25], [1.039, 2.474, 19.471], [2.932, 6.527, 19.378], [-2.837, 6.901, 20.838], [-4.736, 2.846, 20.772], [1.498, 4.758, 20.808], [-0.57, 0.761, 20.807], [-0.298, 3.15, 22.046], [1.664, 7.169, 22.078], [-5.596, 5.765, 22.094], [-3.708, 9.855, 22.104], [-0.668, 5.843, 22.011], [-2.666, 1.803, 22.048], [-2.956, 4.464, 22.014], [-1.064, 8.509, 22.176], [1.339, 4.891, 23.504], [-0.708, 0.797, 23.515], [-2.711, 6.714, 23.559], [-4.595, 2.871, 23.505]]}}, {"contact_face": "(10-10)", "contact_strains_percent": [6.1, -4.9], "area_angstrom2": 96.5, "formula": "As54Ga48La18Pd61", "electron_barrier_eV": 0.75, "hole_barrier_eV": 0.47, "interface_energy_J_per_m2": -0.17, "k_mesh": [6, 2, 1], "largest_force_eV_per_angstrom": 0.085, "relaxation_settled": true, "thickest_mixed_layer_angstrom": 4.1, "contact_atoms": 79, "contact_atoms_over_3.6_angstrom_from_the_semiconductors": 47, "structure_from_the_learned_potential": {"lattice_angstrom": [[4.01, 4.01, 0.0], [-12.029, 12.029, 0.0], [-1.763, -0.231, 39.897]], "species": ["Pd", "Pd", "Pd", "Pd", "Pd", "Pd", "Pd", "Pd", "Pd", "Pd", "Pd", "Pd", "Pd", "Pd", "Pd", "Pd", "La", "La", "La", "La", "Pd", "Pd", "Pd", "La", "As", "As", "As", "As", "As", "As", "Ga", "Ga", "Ga", "Ga", "Ga", "Ga", "As", "As", "As", "As", "As", "As", "Ga", "Ga", "Ga", "Ga", "Ga", "Ga", "As", "As", "As", "As", "As", "As", "Ga", "Ga", "Ga", "Ga", "Ga", "Ga", "As", "As", "As", "As", "As", "As", "Ga", "Ga", "Ga", "Ga", "Ga", "Ga", "As", "As", "As", "As", "As", "As", "Ga", "Ga", "Ga", "Ga", "Ga", "Ga", "As", "As", "As", "As", "As", "As", "Ga", "Ga", "Ga", "Ga", "Ga", "Ga", "As", "As", "As", "As", "As", "As", "Ga", "Ga", "Ga", "Ga", "Ga", "Ga", "As", "As", "As", "As", "As", "As", "Ga", "Ga", "Ga", "Ga", "Ga", "Ga", "Pd", "As", "As", "As", "As", "Pd", "Pd", "La", "Pd", "La", "La", "La", "La", "Pd", "As", "As", "Pd", "Pd", "Pd", "Pd", "Pd", "Pd", "Pd", "Pd", "Pd", "Pd", "Pd", "Pd", "Pd", "Pd", "Pd", "Pd", "Pd", "La", "La", "La", "La", "Pd", "Pd", "Pd", "Pd", "Pd", "Pd", "Pd", "Pd", "Pd", "Pd", "Pd", "Pd", "Pd", "Pd", "Pd", "Pd", "Pd", "Pd", "Pd", "Pd", "La", "La", "La", "La"], "cartesian_positions_angstrom": [[-0.143, 0.166, -16.396], [-6.127, 6.233, -16.363], [-8.843, 9.504, -16.362], [-2.742, 3.6, -16.118], [-6.233, 8.866, -15.887], [-0.183, 2.907, -15.561], [-3.377, 6.165, -15.443], [-7.431, 13.722, -15.562], [-9.604, 11.972, -15.57], [-4.552, 11.04, -15.445], [1.681, 5.039, -15.158], [-1.226, 8.038, -15.216], [-7.215, 11.107, -14.892], [-0.891, 5.482, -14.614], [-3.756, 8.694, -14.592], [2.266, 2.454, -14.475], [0.357, 0.347, -13.58], [-5.902, 7.004, -13.608], [-5.408, 12.944, -13.476], [-2.424, 3.391, -13.282], [-5.906, 9.71, -13.076], [-8.471, 12.522, -13.003], [0.514, 3.856, -12.898], [-2.153, 7.563, -12.496], [-3.983, 10.192, -11.543], [-7.867, 10.593, -11.536], [-4.046, 5.591, -11.44], [-0.048, 5.66, -11.353], [-8.058, 14.268, -11.399], [-0.045, 2.122, -11.247], [-5.927, 10.17, -10.017], [-9.987, 10.083, -10.036], [-2.025, 9.994, -9.979], [2.019, 2.049, -9.886], [1.947, 5.964, -9.855], [-2.06, 5.751, -9.855], [-6.022, 8.067, -8.637], [-2.064, 7.93, -8.584], [-9.981, 12.039, -8.535], [-5.935, 12.116, -8.538], [2.032, 3.996, -8.432], [-2.071, 3.888, -8.364], [-4.057, 8.022, -7.148], [-7.968, 12.048, -7.127], [-7.974, 8.048, -7.116], [-11.974, 12.019, -7.076], [-0.099, 8.001, -7.06], [0.008, 3.985, -7.045], [-7.999, 10.041, -5.685], [-8.009, 14.024, -5.671], [-4.036, 6.026, -5.688], [-4.002, 10.027, -5.705], [0.01, 1.985, -5.653], [-0.02, 6.002, -5.654], [-6.015, 6.015, -4.253], [-6.015, 10.024, -4.253], [-2.005, 2.005, -4.253], [-2.005, 6.015, -4.253], [-10.024, 10.024, -4.253], [-10.024, 14.034, -4.253], [-6.015, 8.019, -2.835], [-6.015, 12.029, -2.835], [-2.005, 4.01, -2.835], [-2.005, 8.019, -2.835], [-10.024, 12.029, -2.835], [2.005, 4.01, -2.835], [-4.01, 4.01, -1.418], [-4.01, 8.019, -1.418], [0.0, 0.0, -1.418], [0.0, 4.01, -1.418], [-8.019, 8.019, -1.418], [-8.019, 12.029, -1.418], [-4.01, 6.015, 0.0], [-4.01, 10.024, 0.0], [0.0, 2.005, 0.0], [0.0, 6.015, 0.0], [-8.019, 10.024, 0.0], [-8.019, 14.034, 0.0], [-2.005, 2.005, 1.418], [-2.005, 6.015, 1.418], [-10.024, 10.024, 1.418], [2.005, 2.005, 1.418], [-6.015, 6.015, 1.418], [-6.015, 10.024, 1.418], [-2.005, 4.01, 2.835], [-2.005, 8.019, 2.835], [-10.024, 12.029, 2.835], [2.005, 4.01, 2.835], [-6.015, 8.019, 2.835], [-6.015, 12.029, 2.835], [0.0, 0.0, 4.253], [0.0, 4.01, 4.253], [-8.019, 8.019, 4.253], [-8.019, 12.029, 4.253], [-4.01, 4.01, 4.253], [-4.01, 8.019, 4.253], [-0.009, 1.997, 5.68], [0.01, 6.012, 5.678], [-8.038, 10.036, 5.685], [-8.006, 14.025, 5.708], [-3.997, 6.011, 5.624], [-4.021, 10.034, 5.673], [-5.977, 6.064, 7.022], [-2.023, 5.993, 7.053], [-6.037, 10.055, 7.097], [-10.041, 14.024, 7.102], [2.006, 5.991, 7.123], [-10.01, 10.021, 7.164], [-2.011, 8.042, 8.397], [-5.932, 8.04, 8.459], [-2.016, 4.03, 8.542], [1.947, 3.972, 8.537], [-5.914, 12.01, 8.595], [-10.068, 12.042, 8.587], [-8.0, 12.025, 9.909], [-3.936, 8.268, 9.901], [-0.063, 7.977, 9.931], [-3.779, 11.709, 9.976], [3.907, 3.993, 9.994], [0.007, 4.183, 10.058], [-1.686, 6.08, 10.421], [-4.113, 6.107, 11.268], [-0.584, 2.074, 11.369], [-7.826, 9.948, 11.375], [-8.028, 14.022, 11.54], [0.837, 6.101, 11.531], [-3.553, 9.883, 11.753], [-5.772, 11.912, 12.375], [-1.211, 8.078, 12.43], [-9.793, 11.841, 12.913], [-5.718, 7.988, 12.948], [-2.022, 4.67, 12.978], [2.107, 3.919, 13.302], [0.154, 2.058, 13.689], [-3.786, 10.014, 14.34], [-0.445, 7.067, 14.51], [-6.806, 13.306, 14.578], [-2.874, 7.365, 14.975], [-5.45, 5.723, 15.042], [-8.062, 8.507, 14.958], [-6.172, 10.74, 15.092], [-9.338, 13.777, 15.181], [-0.361, 4.723, 15.346], [-2.115, 2.225, 15.231], [-11.579, 11.818, 15.286], [-8.827, 11.11, 15.519], [-3.089, 4.723, 15.758], [-5.324, 8.344, 15.839], [0.398, 2.358, 16.299], [-4.041, 6.595, 17.397], [-7.352, 9.596, 17.32], [-10.162, 12.555, 17.464], [-1.51, 3.551, 17.588], [-3.556, 10.399, 17.522], [-6.758, 13.13, 17.513], [2.369, 4.26, 17.629], [-0.914, 7.06, 17.704], [-5.498, 8.338, 18.796], [-8.783, 11.025, 19.066], [0.426, 2.3, 19.033], [-2.876, 5.028, 19.233], [-3.184, 7.548, 19.906], [-6.146, 10.842, 19.441], [-9.104, 13.628, 19.686], [-0.238, 4.827, 19.664], [-5.388, 5.74, 19.64], [-7.972, 8.616, 19.873], [-11.288, 11.791, 19.801], [-2.029, 2.642, 20.096], [-3.852, 10.008, 20.56], [-6.531, 13.318, 20.445], [2.132, 4.022, 20.583], [-0.567, 7.332, 20.59], [-2.08, 8.766, 22.142], [-5.432, 11.5, 21.98], [-8.241, 14.607, 22.019], [0.583, 5.569, 22.172], [-5.778, 8.048, 21.994], [-8.617, 11.252, 22.015], [0.169, 2.022, 22.155], [-2.565, 5.302, 22.209]]}, "structure_relaxed_in_r2scan": {"lattice_angstrom": [[4.01, 4.01, 0.0], [-12.029, 12.029, 0.0], [-1.745, -0.228, 39.916]], "species": ["Pd", "Pd", "Pd", "Pd", "Pd", "Pd", "Pd", "Pd", "Pd", "Pd", "Pd", "Pd", "Pd", "Pd", "Pd", "Pd", "La", "La", "La", "La", "Pd", "Pd", "Pd", "La", "As", "As", "As", "As", "As", "As", "Ga", "Ga", "Ga", "Ga", "Ga", "Ga", "As", "As", "As", "As", "As", "As", "Ga", "Ga", "Ga", "Ga", "Ga", "Ga", "As", "As", "As", "As", "As", "As", "Ga", "Ga", "Ga", "Ga", "Ga", "Ga", "As", "As", "As", "As", "As", "As", "Ga", "Ga", "Ga", "Ga", "Ga", "Ga", "As", "As", "As", "As", "As", "As", "Ga", "Ga", "Ga", "Ga", "Ga", "Ga", "As", "As", "As", "As", "As", "As", "Ga", "Ga", "Ga", "Ga", "Ga", "Ga", "As", "As", "As", "As", "As", "As", "Ga", "Ga", "Ga", "Ga", "Ga", "Ga", "As", "As", "As", "As", "As", "As", "Ga", "Ga", "Ga", "Ga", "Ga", "Ga", "Pd", "As", "As", "As", "As", "Pd", "Pd", "La", "Pd", "La", "La", "La", "La", "Pd", "As", "As", "Pd", "Pd", "Pd", "Pd", "Pd", "Pd", "Pd", "Pd", "Pd", "Pd", "Pd", "Pd", "Pd", "Pd", "Pd", "Pd", "Pd", "La", "La", "La", "La", "Pd", "Pd", "Pd", "Pd", "Pd", "Pd", "Pd", "Pd", "Pd", "Pd", "Pd", "Pd", "Pd", "Pd", "Pd", "Pd", "Pd", "Pd", "Pd", "Pd", "La", "La", "La", "La"], "cartesian_positions_angstrom": [[-0.128, 0.178, -16.419], [-6.141, 6.224, -16.4], [-8.846, 9.525, -16.347], [-2.763, 3.574, -16.144], [-6.29, 8.853, -15.82], [-0.234, 2.867, -15.522], [-3.396, 6.136, -15.497], [-7.461, 13.739, -15.536], [-9.605, 11.961, -15.551], [-4.585, 11.015, -15.522], [1.637, 4.984, -15.224], [-1.243, 8.023, -15.236], [-7.208, 11.126, -14.844], [-0.926, 5.456, -14.655], [-3.77, 8.665, -14.659], [2.206, 2.426, -14.483], [0.269, 0.285, -13.595], [-5.892, 6.962, -13.621], [-5.393, 12.923, -13.466], [-2.451, 3.376, -13.301], [-5.799, 9.714, -13.099], [-8.444, 12.552, -12.981], [0.481, 3.906, -12.902], [-2.148, 7.554, -12.57], [-3.974, 10.307, -11.486], [-7.845, 10.596, -11.526], [-4.035, 5.616, -11.4], [-0.047, 5.714, -11.307], [-8.02, 14.286, -11.334], [-0.022, 2.108, -11.262], [-5.932, 10.172, -10.0], [-9.949, 10.097, -10.012], [-2.016, 10.012, -9.952], [2.02, 2.037, -9.889], [1.977, 5.963, -9.861], [-2.047, 5.767, -9.826], [-6.015, 8.079, -8.611], [-2.055, 7.946, -8.572], [-9.984, 12.046, -8.513], [-5.936, 12.119, -8.514], [2.03, 3.996, -8.434], [-2.06, 3.89, -8.362], [-4.045, 8.029, -7.13], [-7.967, 12.056, -7.117], [-7.974, 8.05, -7.099], [-11.981, 12.02, -7.073], [-0.092, 8.004, -7.053], [0.013, 3.988, -7.045], [-7.999, 10.048, -5.678], [-8.01, 14.032, -5.662], [-4.031, 6.029, -5.682], [-4.001, 10.033, -5.692], [0.009, 1.987, -5.649], [-0.018, 6.002, -5.65], [-6.015, 6.015, -4.253], [-6.015, 10.024, -4.253], [-2.005, 2.005, -4.253], [-2.005, 6.015, -4.253], [-10.024, 10.024, -4.253], [-10.024, 14.034, -4.253], [-6.015, 8.019, -2.835], [-6.015, 12.029, -2.835], [-2.005, 4.01, -2.835], [-2.005, 8.019, -2.835], [-10.024, 12.029, -2.835], [2.005, 4.01, -2.835], [-4.01, 4.01, -1.418], [-4.01, 8.019, -1.418], [0.0, 0.0, -1.418], [0.0, 4.01, -1.418], [-8.019, 8.019, -1.418], [-8.019, 12.029, -1.418], [-4.01, 6.015, 0.0], [-4.01, 10.024, 0.0], [0.0, 2.005, 0.0], [0.0, 6.015, 0.0], [-8.019, 10.024, 0.0], [-8.019, 14.034, 0.0], [-2.005, 2.005, 1.418], [-2.005, 6.015, 1.418], [-10.024, 10.024, 1.418], [2.005, 2.005, 1.418], [-6.015, 6.015, 1.418], [-6.015, 10.024, 1.418], [-2.005, 4.01, 2.835], [-2.005, 8.019, 2.835], [-10.024, 12.029, 2.835], [2.005, 4.01, 2.835], [-6.015, 8.019, 2.835], [-6.015, 12.029, 2.835], [0.0, 0.0, 4.253], [0.0, 4.01, 4.253], [-8.019, 8.019, 4.253], [-8.019, 12.029, 4.253], [-4.01, 4.01, 4.253], [-4.01, 8.019, 4.253], [-0.012, 2.0, 5.67], [-0.002, 6.011, 5.669], [-8.044, 10.036, 5.666], [-8.014, 14.026, 5.693], [-4.0, 6.014, 5.624], [-4.026, 10.032, 5.656], [-5.988, 6.051, 7.013], [-2.03, 5.998, 7.064], [-6.045, 10.059, 7.068], [-10.041, 14.024, 7.088], [1.999, 5.993, 7.098], [-10.017, 10.022, 7.136], [-2.009, 8.054, 8.419], [-5.956, 8.039, 8.422], [-2.024, 4.012, 8.509], [1.951, 3.986, 8.508], [-5.923, 12.015, 8.559], [-10.06, 12.042, 8.551], [-7.998, 12.005, 9.865], [-3.978, 8.28, 9.868], [-0.044, 8.026, 9.937], [-3.817, 11.713, 9.932], [3.927, 3.996, 9.951], [-0.007, 4.212, 10.008], [-1.603, 6.126, 10.506], [-4.055, 6.15, 11.306], [-0.51, 2.08, 11.334], [-7.828, 9.943, 11.325], [-8.016, 14.028, 11.462], [0.951, 6.108, 11.476], [-3.63, 9.914, 11.745], [-5.793, 11.928, 12.454], [-1.072, 8.104, 12.5], [-9.772, 11.844, 12.92], [-5.747, 7.962, 12.941], [-1.973, 4.656, 12.976], [2.144, 3.936, 13.334], [0.169, 2.062, 13.68], [-3.821, 10.0, 14.354], [-0.448, 7.041, 14.581], [-6.802, 13.29, 14.638], [-2.85, 7.398, 15.061], [-5.469, 5.771, 15.051], [-8.028, 8.456, 15.027], [-6.207, 10.69, 15.014], [-9.362, 13.794, 15.21], [-0.357, 4.699, 15.366], [-2.127, 2.263, 15.236], [-11.542, 11.799, 15.259], [-8.825, 11.098, 15.542], [-3.12, 4.742, 15.749], [-5.293, 8.378, 15.868], [0.335, 2.28, 16.315], [-4.082, 6.561, 17.415], [-7.305, 9.669, 17.323], [-10.182, 12.514, 17.472], [-1.499, 3.599, 17.582], [-3.537, 10.351, 17.575], [-6.771, 13.139, 17.557], [2.381, 4.212, 17.651], [-0.888, 7.046, 17.755], [-5.529, 8.309, 18.8], [-8.774, 11.048, 19.11], [0.401, 2.272, 19.018], [-2.861, 5.04, 19.267], [-3.164, 7.596, 19.829], [-6.191, 10.745, 19.581], [-9.122, 13.658, 19.669], [-0.247, 4.764, 19.745], [-5.344, 5.746, 19.713], [-8.057, 8.572, 19.762], [-11.271, 11.784, 19.849], [-2.071, 2.612, 20.029], [-3.828, 10.018, 20.602], [-6.575, 13.278, 20.465], [2.163, 4.033, 20.625], [-0.581, 7.304, 20.621], [-2.113, 8.703, 22.156], [-5.34, 11.589, 22.003], [-8.256, 14.556, 22.049], [0.656, 5.612, 22.185], [-5.798, 8.044, 21.996], [-8.645, 11.297, 22.038], [0.181, 2.025, 22.164], [-2.551, 5.314, 22.217]]}}, {"contact_face": "(10-10)", "contact_strains_percent": [4.8, -3.6], "area_angstrom2": 96.5, "formula": "As55Ga48La17Pd65", "electron_barrier_eV": 0.85, "hole_barrier_eV": 0.37, "interface_energy_J_per_m2": 0.01, "rough_electron_barriers_at_the_semiconductors_upper_and_lower_faces_from_the_field_in_its_middle_eV": [0.93, 0.78], "k_mesh": [4, 4, 1], "largest_force_eV_per_angstrom": 0.049, "relaxation_settled": true, "thickest_mixed_layer_angstrom": 2.6, "contact_atoms": 82, "contact_atoms_over_3.6_angstrom_from_the_semiconductors": 48, "structure_from_the_learned_potential": {"lattice_angstrom": [[4.01, 8.019, 0.0], [-8.019, 8.019, 0.0], [-1.564, 1.336, 40.474]], "species": ["Pd", "Pd", "Pd", "Pd", "Pd", "Pd", "Pd", "Pd", "Pd", "Pd", "Pd", "Pd", "Pd", "Pd", "Pd", "La", "La", "La", "La", "As", "Pd", "Pd", "La", "As", "Pd", "As", "As", "As", "Pd", "As", "Pd", "Ga", "Ga", "Ga", "Ga", "Ga", "Ga", "As", "As", "As", "As", "As", "As", "Ga", "Ga", "Ga", "Ga", "Ga", "Ga", "As", "As", "As", "As", "As", "As", "Ga", "Ga", "Ga", "Ga", "Ga", "Ga", "As", "As", "As", "As", "As", "As", "Ga", "Ga", "Ga", "Ga", "Ga", "Ga", "As", "As", "As", "As", "As", "As", "Ga", "Ga", "Ga", "Ga", "Ga", "Ga", "As", "As", "As", "As", "As", "As", "Ga", "Ga", "Ga", "Ga", "Ga", "Ga", "As", "As", "As", "As", "As", "As", "Ga", "Ga", "Ga", "Ga", "Ga", "Ga", "As", "As", "As", "As", "As", "As", "Ga", "Ga", "Ga", "Ga", "Ga", "Ga", "As", "As", "Pd", "Pd", "As", "Pd", "As", "Pd", "Pd", "La", "La", "As", "La", "La", "As", "As", "Pd", "Pd", "Pd", "Pd", "Pd", "Pd", "Pd", "Pd", "Pd", "Pd", "Pd", "Pd", "Pd", "Pd", "Pd", "Pd", "La", "La", "La", "La", "Pd", "Pd", "Pd", "Pd", "Pd", "Pd", "Pd", "Pd", "Pd", "Pd", "Pd", "Pd", "Pd", "Pd", "Pd", "Pd", "Pd", "Pd", "Pd", "Pd", "La", "La", "La", "La", "Pd", "Pd", "Pd", "Pd"], "cartesian_positions_angstrom": [[-4.074, 14.961, -16.66], [-5.758, 10.802, -16.525], [-0.963, 8.754, -16.356], [-3.16, 4.84, -16.402], [-3.229, 7.362, -15.594], [-0.173, 1.572, -15.73], [1.871, 5.292, -15.757], [1.316, 10.347, -15.625], [-0.81, 6.053, -15.561], [-3.57, 12.492, -15.52], [-5.763, 8.298, -15.553], [-1.208, 11.222, -15.333], [1.351, 7.837, -14.946], [-5.278, 5.776, -14.654], [-3.561, 9.925, -14.724], [-3.988, 15.171, -13.904], [-2.403, 4.314, -13.546], [-6.192, 10.858, -13.67], [-1.447, 8.303, -13.45], [0.726, 5.792, -13.649], [2.588, 9.592, -13.267], [-4.457, 7.854, -13.082], [-2.15, 12.06, -12.53], [-3.981, 9.749, -11.562], [1.009, 7.599, -11.968], [0.154, 10.055, -11.508], [-3.979, 6.045, -11.506], [-0.17, 2.467, -11.331], [0.124, 4.987, -11.424], [-3.933, 14.215, -11.161], [-5.043, 11.991, -11.118], [-1.812, 5.917, -10.14], [-1.912, 9.88, -9.998], [-6.113, 9.954, -9.998], [1.854, 6.114, -9.965], [-5.88, 6.051, -9.855], [-2.058, 2.064, -9.814], [-1.941, 7.904, -8.591], [-2.071, 4.079, -8.471], [-2.004, 11.957, -8.569], [1.999, 8.043, -8.471], [-5.979, 8.043, -8.483], [1.958, 4.006, -8.52], [-0.044, 12.022, -7.072], [-4.019, 12.021, -7.132], [-3.933, 8.026, -7.12], [-3.998, 16.025, -7.076], [-0.011, 8.021, -7.083], [-0.056, 4.01, -7.086], [-0.001, 2.002, -5.672], [0.002, 6.014, -5.667], [-0.009, 10.019, -5.659], [-4.021, 6.024, -5.678], [-3.995, 10.023, -5.689], [-4.002, 14.012, -5.682], [-6.015, 6.015, -4.253], [-6.015, 10.024, -4.253], [2.005, 6.015, -4.253], [-2.005, 2.005, -4.253], [-2.005, 6.015, -4.253], [-2.005, 10.024, -4.253], [-6.015, 8.019, -2.835], [2.005, 4.01, -2.835], [2.005, 8.019, -2.835], [-2.005, 4.01, -2.835], [-2.005, 8.019, -2.835], [-2.005, 12.029, -2.835], [-4.01, 4.01, -1.418], [-4.01, 8.019, -1.418], [-4.01, 12.029, -1.418], [0.0, 0.0, -1.418], [0.0, 4.01, -1.418], [0.0, 8.019, -1.418], [-4.01, 6.015, 0.0], [-4.01, 10.024, 0.0], [-4.01, 14.034, 0.0], [0.0, 2.005, 0.0], [0.0, 6.015, 0.0], [0.0, 10.024, 0.0], [-2.005, 2.005, 1.418], [-2.005, 6.015, 1.418], [-2.005, 10.024, 1.418], [-6.015, 6.015, 1.418], [-6.015, 10.024, 1.418], [2.005, 6.015, 1.418], [-2.005, 4.01, 2.835], [-2.005, 8.019, 2.835], [-2.005, 12.029, 2.835], [-6.015, 8.019, 2.835], [2.005, 4.01, 2.835], [2.005, 8.019, 2.835], [0.0, 0.0, 4.253], [0.0, 4.01, 4.253], [0.0, 8.019, 4.253], [-4.01, 4.01, 4.253], [-4.01, 8.019, 4.253], [-4.01, 12.029, 4.253], [-0.017, 2.013, 5.664], [0.053, 6.017, 5.658], [0.01, 10.03, 5.688], [-4.012, 6.008, 5.67], [-4.018, 10.03, 5.681], [-4.053, 14.018, 5.668], [-1.95, 6.031, 7.021], [-2.05, 14.011, 7.05], [-2.006, 10.068, 7.097], [-6.043, 10.035, 7.088], [-1.992, 2.006, 7.128], [2.002, 6.004, 7.179], [-6.087, 7.994, 8.427], [-1.906, 8.023, 8.433], [-1.985, 4.074, 8.477], [-2.134, 12.072, 8.558], [1.911, 3.955, 8.618], [2.163, 8.028, 8.629], [-3.994, 7.933, 9.627], [-4.038, 4.152, 9.797], [0.083, 8.085, 9.908], [-4.164, 12.01, 10.123], [-0.117, 3.708, 10.104], [-3.794, 15.736, 10.243], [0.258, 10.247, 11.228], [-4.196, 9.696, 11.251], [-1.325, 1.716, 11.296], [2.692, 5.996, 11.373], [-4.199, 6.201, 11.342], [-2.626, 13.496, 11.392], [0.011, 6.031, 11.38], [-6.69, 9.768, 11.439], [-3.532, 8.091, 13.097], [-2.309, 4.554, 13.145], [-0.566, 8.523, 13.4], [-0.234, 2.1, 13.433], [-4.882, 11.408, 13.512], [-6.773, 7.326, 13.487], [1.582, 6.063, 13.564], [-1.63, 12.135, 13.461], [2.384, 8.229, 14.392], [0.349, 4.176, 14.648], [-2.573, 10.132, 14.718], [-4.41, 6.093, 14.765], [-2.297, 7.64, 15.636], [-0.214, 11.54, 15.426], [2.82, 5.784, 15.709], [0.806, 1.659, 15.627], [0.243, 6.642, 15.608], [-1.739, 2.553, 15.618], [-2.738, 12.704, 15.566], [-4.747, 8.656, 15.568], [-0.012, 9.129, 16.441], [-2.009, 5.1, 16.266], [-6.95, 7.164, 16.474], [-5.024, 11.213, 16.432], [2.512, 8.191, 17.852], [0.432, 4.148, 17.928], [-4.466, 6.159, 17.944], [-2.536, 10.128, 17.933], [-0.998, 7.054, 17.93], [-3.088, 3.219, 17.881], [-3.863, 13.107, 17.938], [-5.932, 9.161, 17.932], [-0.018, 9.16, 19.346], [-2.055, 5.149, 19.531], [-7.022, 7.166, 19.443], [-5.01, 11.169, 19.473], [0.182, 6.71, 20.32], [-1.785, 2.638, 20.173], [-2.816, 12.703, 20.324], [-4.82, 8.653, 20.315], [2.68, 5.697, 20.05], [0.728, 1.671, 20.157], [-0.302, 11.636, 20.275], [-2.322, 7.676, 20.186], [2.524, 8.17, 20.934], [0.493, 4.18, 20.939], [-4.537, 6.123, 21.058], [-2.575, 10.162, 21.013], [-7.068, 7.171, 22.539], [-4.946, 11.185, 22.529], [-2.066, 5.112, 22.606], [-0.083, 9.187, 22.404], [1.671, 6.095, 22.473], [-0.456, 2.197, 22.473], [-1.609, 12.143, 22.611], [-3.468, 8.086, 22.574]]}, "structure_relaxed_in_r2scan": {"lattice_angstrom": [[4.01, 8.019, 0.0], [-8.019, 8.019, 0.0], [-1.577, 1.341, 40.488]], "species": ["Pd", "Pd", "Pd", "Pd", "Pd", "Pd", "Pd", "Pd", "Pd", "Pd", "Pd", "Pd", "Pd", "Pd", "Pd", "La", "La", "La", "La", "As", "Pd", "Pd", "La", "As", "Pd", "As", "As", "As", "Pd", "As", "Pd", "Ga", "Ga", "Ga", "Ga", "Ga", "Ga", "As", "As", "As", "As", "As", "As", "Ga", "Ga", "Ga", "Ga", "Ga", "Ga", "As", "As", "As", "As", "As", "As", "Ga", "Ga", "Ga", "Ga", "Ga", "Ga", "As", "As", "As", "As", "As", "As", "Ga", "Ga", "Ga", "Ga", "Ga", "Ga", "As", "As", "As", "As", "As", "As", "Ga", "Ga", "Ga", "Ga", "Ga", "Ga", "As", "As", "As", "As", "As", "As", "Ga", "Ga", "Ga", "Ga", "Ga", "Ga", "As", "As", "As", "As", "As", "As", "Ga", "Ga", "Ga", "Ga", "Ga", "Ga", "As", "As", "As", "As", "As", "As", "Ga", "Ga", "Ga", "Ga", "Ga", "Ga", "As", "As", "Pd", "Pd", "As", "Pd", "As", "Pd", "Pd", "La", "La", "As", "La", "La", "As", "As", "Pd", "Pd", "Pd", "Pd", "Pd", "Pd", "Pd", "Pd", "Pd", "Pd", "Pd", "Pd", "Pd", "Pd", "Pd", "Pd", "La", "La", "La", "La", "Pd", "Pd", "Pd", "Pd", "Pd", "Pd", "Pd", "Pd", "Pd", "Pd", "Pd", "Pd", "Pd", "Pd", "Pd", "Pd", "Pd", "Pd", "Pd", "Pd", "La", "La", "La", "La", "Pd", "Pd", "Pd", "Pd"], "cartesian_positions_angstrom": [[-4.09, 14.953, -16.684], [-5.742, 10.784, -16.524], [-0.889, 8.721, -16.468], [-3.135, 4.837, -16.386], [-3.228, 7.4, -15.66], [-0.179, 1.567, -15.728], [1.872, 5.274, -15.749], [1.294, 10.34, -15.577], [-0.823, 6.072, -15.553], [-3.569, 12.495, -15.536], [-5.786, 8.274, -15.558], [-1.231, 11.177, -15.391], [1.402, 7.826, -14.966], [-5.227, 5.746, -14.72], [-3.621, 9.946, -14.659], [-3.95, 15.141, -13.91], [-2.393, 4.268, -13.514], [-6.231, 10.849, -13.689], [-1.408, 8.384, -13.568], [0.717, 5.801, -13.672], [2.617, 9.573, -13.254], [-4.417, 7.79, -13.103], [-2.132, 12.094, -12.547], [-3.924, 9.746, -11.641], [0.954, 7.632, -11.976], [0.122, 10.069, -11.457], [-3.939, 6.008, -11.449], [-0.203, 2.502, -11.306], [0.153, 5.007, -11.439], [-3.934, 14.188, -11.15], [-5.03, 11.94, -11.108], [-1.768, 5.897, -10.087], [-1.934, 9.878, -9.994], [-6.145, 9.988, -9.992], [1.856, 6.137, -9.961], [-5.869, 6.038, -9.838], [-2.079, 2.092, -9.796], [-1.946, 7.907, -8.576], [-2.074, 4.078, -8.416], [-1.995, 11.956, -8.554], [1.991, 8.061, -8.465], [-5.98, 8.056, -8.499], [1.963, 4.038, -8.508], [-0.052, 12.024, -7.044], [-4.014, 12.029, -7.134], [-3.942, 8.036, -7.116], [-3.996, 16.035, -7.08], [-0.014, 8.029, -7.07], [-0.046, 4.014, -7.073], [0.001, 2.005, -5.668], [0.002, 6.021, -5.659], [-0.008, 10.022, -5.646], [-4.026, 6.035, -5.673], [-3.996, 10.034, -5.685], [-4.003, 14.021, -5.684], [-6.015, 6.015, -4.253], [-6.015, 10.024, -4.253], [2.005, 6.015, -4.253], [-2.005, 2.005, -4.253], [-2.005, 6.015, -4.253], [-2.005, 10.024, -4.253], [-6.015, 8.019, -2.835], [2.005, 4.01, -2.835], [2.005, 8.019, -2.835], [-2.005, 4.01, -2.835], [-2.005, 8.019, -2.835], [-2.005, 12.029, -2.835], [-4.01, 4.01, -1.418], [-4.01, 8.019, -1.418], [-4.01, 12.029, -1.418], [0.0, 0.0, -1.418], [0.0, 4.01, -1.418], [0.0, 8.019, -1.418], [-4.01, 6.015, 0.0], [-4.01, 10.024, 0.0], [-4.01, 14.034, 0.0], [0.0, 2.005, 0.0], [0.0, 6.015, 0.0], [0.0, 10.024, 0.0], [-2.005, 2.005, 1.418], [-2.005, 6.015, 1.418], [-2.005, 10.024, 1.418], [-6.015, 6.015, 1.418], [-6.015, 10.024, 1.418], [2.005, 6.015, 1.418], [-2.005, 4.01, 2.835], [-2.005, 8.019, 2.835], [-2.005, 12.029, 2.835], [-6.015, 8.019, 2.835], [2.005, 4.01, 2.835], [2.005, 8.019, 2.835], [0.0, 0.0, 4.253], [0.0, 4.01, 4.253], [0.0, 8.019, 4.253], [-4.01, 4.01, 4.253], [-4.01, 8.019, 4.253], [-4.01, 12.029, 4.253], [-0.019, 2.018, 5.655], [0.062, 6.025, 5.66], [0.007, 10.035, 5.685], [-4.007, 6.011, 5.671], [-4.008, 10.033, 5.678], [-4.045, 14.022, 5.67], [-1.946, 6.035, 7.019], [-2.039, 13.999, 7.054], [-2.0, 10.083, 7.105], [-6.04, 10.057, 7.062], [-1.994, 2.024, 7.122], [2.013, 6.014, 7.188], [-6.075, 8.015, 8.388], [-1.912, 8.032, 8.428], [-1.977, 4.084, 8.473], [-2.14, 12.078, 8.588], [1.917, 3.962, 8.597], [2.176, 8.07, 8.629], [-4.005, 7.972, 9.625], [-4.028, 4.161, 9.805], [0.081, 8.076, 9.878], [-4.202, 12.066, 10.164], [-0.098, 3.659, 10.086], [-3.736, 15.688, 10.207], [0.305, 10.216, 11.208], [-4.125, 9.737, 11.264], [-1.266, 1.603, 11.209], [2.768, 6.061, 11.476], [-4.154, 6.246, 11.32], [-2.567, 13.512, 11.397], [-0.01, 6.021, 11.367], [-6.626, 9.725, 11.416], [-3.567, 8.116, 13.145], [-2.402, 4.437, 13.061], [-0.626, 8.522, 13.383], [-0.216, 2.035, 13.366], [-4.896, 11.388, 13.549], [-6.694, 7.276, 13.537], [1.462, 5.968, 13.522], [-1.639, 12.109, 13.495], [2.391, 8.151, 14.19], [0.21, 4.136, 14.595], [-2.609, 10.126, 14.775], [-4.334, 6.068, 14.787], [-2.287, 7.631, 15.674], [-0.227, 11.506, 15.445], [2.85, 5.811, 15.638], [0.826, 1.646, 15.564], [0.245, 6.618, 15.569], [-1.785, 2.434, 15.534], [-2.728, 12.725, 15.591], [-4.751, 8.631, 15.623], [0.004, 9.086, 16.455], [-1.98, 5.041, 16.172], [-6.948, 7.177, 16.529], [-5.014, 11.219, 16.431], [2.524, 8.158, 17.864], [0.438, 4.129, 17.941], [-4.459, 6.114, 17.937], [-2.54, 10.136, 17.951], [-0.966, 6.954, 17.908], [-3.044, 3.214, 17.85], [-3.909, 13.12, 17.935], [-6.011, 9.229, 17.938], [-0.014, 9.127, 19.256], [-2.069, 5.132, 19.588], [-7.037, 7.172, 19.458], [-4.99, 11.162, 19.531], [0.154, 6.728, 20.35], [-1.805, 2.591, 20.154], [-2.833, 12.709, 20.33], [-4.844, 8.627, 20.304], [2.633, 5.693, 20.035], [0.725, 1.684, 20.193], [-0.332, 11.595, 20.228], [-2.339, 7.705, 20.112], [2.585, 8.137, 20.977], [0.471, 4.188, 20.956], [-4.529, 6.097, 21.014], [-2.627, 10.169, 21.043], [-7.04, 7.176, 22.546], [-4.948, 11.166, 22.573], [-2.056, 5.119, 22.613], [-0.073, 9.164, 22.322], [1.646, 6.083, 22.486], [-0.493, 2.218, 22.487], [-1.56, 12.156, 22.609], [-3.448, 8.034, 22.551]]}}], "notes_on_the_results": {"notes": ["in cells 2 and 3 the two interfaces together are rich in the semiconductor's anions, as the search could choose among a face's endings and add atoms; a real contact with fewer to draw on could have another barrier", "in all of its cells the two crystals have mixed, so the interface isn't abrupt: the barrier there is that of the mixed layer found, and not of the contact's own crystal and face, and the interface energy includes the heat of that reaction, as far as this thin cell and short search let it go", "the search could add or remove atoms at the chemical potentials given, as if from a reservoir, and the interface energy includes what that gained; had the two crystals been their only source, with pure elements left over, the same cells would give 0.75 J/m², or less if those elements reacted in turn", "the calculated gap is 0.2 to 0.4 eV narrower than the measured one"]}, "run_times": ["structure search with the learned potential PET-MAD, 4 runs (148 to 185 atoms): 710 to 1,032 s each on 16 vCPUs (AMD EPYC).", "r²SCAN relaxation in our DFT code (154 atoms): 210 s on 16 vCPUs (AMD EPYC).", "r²SCAN single point in our DFT code (154 atoms): 643 s on 60 vCPUs (AMD EPYC).", "r²SCAN relaxation in our DFT code, 2 runs (181 to 185 atoms): 142 to 234 s each on 60 vCPUs (AMD EPYC).", "r²SCAN single point in our DFT code, 2 runs (181 to 185 atoms): 357 to 438 s each on 60 vCPUs (Intel Xeon)."]}